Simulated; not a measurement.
{"formula": "CaMg3Si3O10", "space_group": "P-1", "property": "Bader charges", "method": {"name": "r²SCAN, with Bader's analysis of the density", "program": "our DFT code", "known_error": "In our tests on over 100 crystals, our DFT code's and VASP's mean charges of an element differed by 0.01 e in the median, and by about 0.3 e at most, in perchlorates, where our DFT code's match a calculation with all the electrons."}, "notes": ["A Bader charge is not an oxidation state: in a salt it's usually smaller, and in an alloy it also counts how the atoms share the space.", "Our own script averages the atoms' charges, and gives any maximum of the density on a bond between two like atoms of a non-metal or metalloid to those atoms.", "The remaining notes are on the crystal's structure and ground state.", "The gap in r²SCAN is typically 20 to 30% too narrow, by our tests."], "values": {"mean_charges_e": {"Ca": 1.64, "Mg": 1.76, "Si": 3.31, "O": -1.69}, "mean_basin_volumes_Å3": {"Ca": 11.6, "Mg": 4.6, "Si": 2.8, "O": 14.7}}, "structure": {"cell": {"a": 8.826, "b": 9.719, "c": 10.284, "alpha": 64.37, "beta": 83.97, "gamma": 65.81}, "sites": [["Ca", "2i", 0.1167, 0.6317, 0.5723], ["Ca", "2i", 0.1315, 0.619, 0.0509], ["Mg", "1a", 0, 0, 0], ["Mg", "1h", 0.5, 0.5, 0.5], ["Mg", "2i", 0.2436, 0.7446, 0.2526], ["Mg", "2i", 0.3326, 0.8471, 0.4595], ["Mg", "2i", 0.347, 0.8339, 0.9499], ["Mg", "2i", 0.4343, 0.9311, 0.1586], ["Mg", "2i", 0.4362, 0.9423, 0.6548], ["Si", "2i", 0.0616, 0.9485, 0.6951], ["Si", "2i", 0.1594, 0.2268, 0.752], ["Si", "2i", 0.1693, 0.2298, 0.2444], ["Si", "2i", 0.2662, 0.3378, 0.4497], ["Si", "2i", 0.279, 0.3344, 0.939], ["Si", "2i", 0.4525, 0.5637, 0.7984], ["O", "2i", 0.0009, 0.2, 0.2987], ["O", "2i", 0.0103, 0.7788, 0.1782], ["O", "2i", 0.1021, 0.8758, 0.3763], ["O", "2i", 0.1169, 0.8749, 0.8671], ["O", "2i", 0.1259, 0.3211, 0.5722], ["O", "2i", 0.141, 0.341, 0.0645], ["O", "2i", 0.1604, 0.3661, 0.3049], ["O", "2i", 0.1792, 0.3684, 0.7951], ["O", "2i", 0.2128, 0.9577, 0.5933], ["O", "2i", 0.2289, 0.9449, 0.0747], ["O", "2i", 0.2761, 0.5082, 0.425], ["O", "2i", 0.3077, 0.5017, 0.9026], ["O", "2i", 0.3307, 0.0655, 0.7856], ["O", "2i", 0.3364, 0.0673, 0.2884], ["O", "2i", 0.3722, 0.6013, 0.1357], ["O", "2i", 0.3769, 0.6165, 0.6371], ["O", "2i", 0.43, 0.1684, 0.4833], ["O", "2i", 0.4366, 0.1635, 0.9916], ["O", "2i", 0.443, 0.7293, 0.339], ["O", "2i", 0.463, 0.7151, 0.819]], "relaxed_in": "r²SCAN", "starting_structure": "a calculated one from the Materials Project"}, "ground_state": {"method": "r²SCAN", "program": "our DFT code", "energy_above_hull_meV_per_atom": 59, "magnetic_order": "none"}, "run_times": {"this_property": ["Our DFT code, r²SCAN single point with Bader charges (68 atoms, 64 k-points): 43 s on 16 vCPUs (AMD EPYC)."]}}